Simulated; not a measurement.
{"formula": "AgInHfS4", "space_group": "Imma", "property": "refractive index and optical absorption", "method": {"name": "r²SCAN by independent particles, moved to HSE06's gap, without excitons, local fields, phonons or spin–orbit coupling", "program": "dft", "known_error": "In our tests on 54 crystals with direct gaps over 1.2 eV, it missed the refractive index measured below the gap by 3% on average, while Abbe numbers were about a quarter too high, and absorption near the edge was often only half the measured."}, "notes": ["The onsets share the error of HSE06's gap. In our tests on nine compounds of Cu with an early transition metal, HSE06 was usually too wide, by 0.3 eV on average, and in two such oxides of Ag it was within 0.25.", "The remaining notes are on the crystal's structure and ground state.", "r²SCAN puts Cu's and Ag's filled d levels too high, so such a compound's gap is typically 0.6 to 1.1 eV too narrow, and can close."], "caution": "Some of these results are doubtful; see the notes after them.", "structure": {"cell": {"a": 7.488, "b": 7.605, "c": 11.055}, "sites": [["Ag", "4e", 0, 0.25, 0.6219], ["In", "4a", 0, 0, 0], ["Hf", "4c", 0.25, 0.25, 0.25], ["S", "8h", 0, 0.0212, 0.2471], ["S", "8i", 0.2347, 0.25, 0.0169]], "relaxed_in": "r²SCAN", "starting_structure": "a calculated one from the Alexandria database"}, "values": {"refractive_index_at_long_wavelengths": 2.72, "electronic_permittivity": 7.39, "refractive_index_at_589_nm": 3.12, "refractive_index_at_589_nm_by_polarisation": {"along a": 3.15, "along b": 3.17, "along c": 3.04}, "birefringence_at_long_wavelengths": 0.108, "birefringence_at_589_nm": 0.132, "abbe_number": null, "onset_of_direct_absorption_at_1_per_μm_eV": 1.79, "onset_above_band_gap_eV": 0.23, "onset_of_direct_absorption_at_10_per_μm_eV": 2.56, "direct_absorption_at_589_nm_per_μm": 2.1, "efficiency_of_an_ideal_solar_cell_0.5_μm_thick_by_direct_absorption_percent": 24.2}, "ground_state": {"method": "r²SCAN", "program": "dft", "energy_above_hull_meV_per_atom": 17, "magnetic_order": "none"}, "notes_on_the_results": {"notes": ["Every transition is moved up by 0.56 eV, which makes the least direct gap 1.56 eV, as in HSE06. That is also its band gap.", "The transition across r²SCAN's least direct gap, at Γ, is weak: its Kane energy 2|p|²/m is 0.57 eV, as a mean over polarisations (1.7 along a, 0.00 along b and 0.00 along c). The first transition at that point whose mean Kane energy is 1 eV or more lies 0.62 eV higher.", "Some polarisation reaches 1 per μm at 1.59 eV, and at 2.12 eV all of them do, a spread of 0.53 eV. By axis, it is first reached at 1.59 eV along a, 2.11 eV along b and 2.12 eV along c.", "Up to 9 eV, the mean ε₂, smoothed, has peaks of 10 at 3.9 eV and 8.4 at 6.6 eV.", "Light of 589 nm lies above the direct gap, so the index there is the real part of a complex one, which we haven't tested and which can change fast with the wavelength. The mean index rises by 0.2809 from 656 to 486 nm, for an Abbe number of 7.5, which doesn't count, since the crystal absorbs at or near those wavelengths.", "Sunlight (AM1.5G) offers 26.9 mA/cm² above the band gap of 1.56 eV, of which a film 500 nm thick on a mirror, with no reflection at its front, absorbs 20.9. With only the radiative loss of a perfect absorber with that gap, a film's efficiency would be 24.2%."]}, "run_times": {"this_property": ["HSE06 single point with band energies (14 atoms, 48 k-points, bands at 2 k-points): 46 s on 16 vCPUs (AMD EPYC).", "r²SCAN single point with independent-particle optics, 2 runs (14 atoms, 5×5×5 k-mesh): 33 s (1 k-point for the optics, 31 empty bands) and 13 min (69 empty bands) on 4 vCPUs (AMD EPYC).", "Together these used 67 vCPU-minutes."]}}